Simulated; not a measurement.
{"formula": "RaCu2O4", "space_group": "I4_1/a", "property": "electric field gradients and quadrupole couplings", "method": {"name": "r²SCAN", "program": "dft", "known_error": "In our tests on 74 crystals, 83 quadrupole couplings of various elements lay typically 10% from the measured ones, and within 25% four times in five, though small ones can be far off."}, "notes": ["The gradients are for atoms at rest. Vzz is the tensor's principal value of largest size. A coupling is the size of eQVzz/h, for the isotope's tabulated quadrupole moment Q (Stone, IAEA, INDC(NDS)-0833, 2021).", "We haven't compared a gradient at Ra with measurement, so the known error doesn't cover it.", "The values leave out spin–orbit coupling.", "The remaining notes are on the crystal's structure and ground state.", "Nearly all the compounds of Ra from which the hull is built are copies of like elements' compounds, so a missing competing phase is likelier than usual.", "In our tests on oxides and fluorides of Cu or Ag that is beyond divalent, the gap in r²SCAN was typically 45 to 65% narrower than HSE06's, which may itself be too wide."], "caution": "Some of these results are doubtful; see the notes after them.", "structure": {"origin_choice": 2, "cell": {"a": 6.422, "c": 9.45}, "sites": [["Ra", "4a", 0, 0.25, 0.125], ["Cu", "8d", 0, 0, 0.5], ["O", "16f", 0.1496, 0.013, 0.6654]], "relaxed_in": "r²SCAN", "starting_structure": "a guess, made by putting other elements into another crystal's structure, with its cell estimated from like compounds, by learned potentials and a fit to DFT's volumes"}, "values": {"sites": {"Ra": {"Vzz_1e21_V_per_m2": 20.7, "asymmetry": 0.0}, "Cu": {"Vzz_1e21_V_per_m2": -10.3, "asymmetry": 0.23, "Vzz_axis": "at 82° to its shortest bond (to O)", "isotope": "63Cu", "quadrupole_coupling_size_MHz": 54.6, "highest_NQR_line_MHz": 27.5}, "O": {"Vzz_1e21_V_per_m2": 12.1, "asymmetry": 1.0, "isotope": "17O", "quadrupole_coupling_size_MHz": 7.5, "highest_NQR_line_MHz": 1.99}}}, "ground_state": {"method": "r²SCAN", "program": "dft", "energy_above_hull_meV_per_atom": 0, "magnetic_order": "none"}, "notes_on_the_results": {"notes": ["By Löwdin's projections, Cu's d orbitals hold 9.15 electrons, and dxy + dx²−y² − (dxz + dyz)/2 − dz² is −0.65, with z along the axis of Vzz. These counts move charge from anions to cations, so they compare only between sites with like neighbours, and to about 0.03 electron. A positive imbalance makes Vzz more positive, but uneven p orbitals, which aren't counted, often outweigh it.", "Where the asymmetry is near 1, Vzz's sign and axis say little."]}, "run_times": {"this_property": ["r²SCAN single point with electric field gradients (14 atoms, 200 k-points): 28 s on 4 vCPUs (Intel Xeon).", "r²SCAN single point (14 atoms, 200 k-points): 35 s on 4 vCPUs (Intel Xeon).", "Together these used 4.2 vCPU-minutes."]}}